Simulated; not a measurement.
{"formula": "CuPd5Se8", "space_group": "F-43m", "property": "orbital make-up of the electronic states", "method": {"name": "r²SCAN, with Löwdin's projections of the states", "program": "our DFT code", "known_error": "In our tests on 61 crystals, our DFT code and VASP agreed within 0.05 eV on a centre and 1 point on a share nine times in ten, but another choice of orbitals often changes a share by 10 to 60% of itself, and typically moves a centre by 0.1 eV, or by 0.3 for an early metal's d and 0.7 for a metal's p."}, "notes": ["Our DFT code projects the states on free atoms' orbitals, made orthogonal by Löwdin's method, and our own script averages over energy, so counts and shares are approximate.", "A shell's centre is the mean energy of the middle 80% of its filled states, over all its element's atoms, and its marks are the means around their 10% and 90% points. Its count includes its share of the bonds, so a formally empty shell has one too.", "Energies are from the Fermi level, and states are counted down to −12 eV, or −17 for Se 4p. A shell may have gaps between its marks, so its centre is a mean and needn't be a level. Weight in a distant band can pull a mark far out, and the centre too.", "Densities of states are of both spins, and are converged to about 5%, except beside narrow peaks and in dips. Those at the Fermi level are averaged over about 0.1 eV, so beside a steep edge they take in its tail.", "The rest of the states lies in shells that aren't named, such as most elements' outer s, or in no orbital, as between the atoms. Most metals' empty p shells aren't projected on, so their neighbours' counts and shares take in part of that weight.", "These states are calculated without spin–orbit coupling, which would split Se 4p."], "structure": {"cell": {"a": 10.505}, "sites": [["Cu", "4a", 0, 0, 0], ["Pd", "4c", 0.25, 0.25, 0.25], ["Pd", "16e", 0.6249, 0.6249, 0.6249], ["Se", "16e", 0.3855, 0.3855, 0.3855], ["Se", "16e", 0.8673, 0.8673, 0.8673]], "relaxed_in": "r²SCAN", "starting_structure": "a calculated one from the Alexandria database"}, "values": {"filled_shells": {"Cu 3d": {"electrons_per_atom": 9.7, "centre_eV": -2.63, "lower_mark_eV": -4.0, "upper_mark_eV": -1.5}, "Pd 4d": {"electrons_per_atom": 8.8, "centre_eV": -3.78, "lower_mark_eV": -5.6, "upper_mark_eV": -1.8}, "Se 4p": {"electrons_per_atom": 4.4, "centre_eV": -3.79, "lower_mark_eV": -6.0, "upper_mark_eV": -1.0}}, "states_at_the_fermi_level_per_eV_per_atom": 0.5, "mean_states_per_eV_per_atom_in_ranges_from_the_fermi_level": {"−1.5 to 0 eV": 0.47, "−0.3 to 0 eV": 0.4, "0 to 0.3 eV": 0.51, "0 to 1.5 eV": 0.68}, "shares_at_the_fermi_level_percent": {"Se 4p": 53, "Pd 4d": 33, "Cu 3d": 3, "the rest": 11}, "states_at_the_fermi_level_per_eV_per_atom_of_its_element": {"Cu 3d": 0.22, "Pd 4d": 0.46, "Se 4p": 0.46}}, "ground_state": {"method": "r²SCAN", "program": "our DFT code", "energy_above_hull_meV_per_atom": 21, "magnetic_order": "none"}, "notes_on_the_results": {"notes": ["Within 1.5 eV of the Fermi level the density of states, per eV and atom and averaged over about 0.1 eV, is highest (0.81) at +1.45 eV. Within 1.5 eV of the Fermi level it is lowest (0.31) at −0.90 eV."]}, "run_times": {"this_property": ["Our DFT code, r²SCAN single point with density of states (14 atoms, 6×6×6 k-mesh, 11×11×11 k-mesh for the density of states): 33 s on 16 vCPUs (Intel Xeon)."]}}